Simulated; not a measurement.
{"formula": "Ba4RuIr2O10", "space_group": "Cmc2_1", "property": "relaxed structure and formation energy", "method": {"name": "r²SCAN", "program": "dft", "known_error": "On oxides and halides in our tests, it missed measured formation enthalpies by 0.07 eV per atom and volumes by 1% on average. Its competing phases and elements may have used any of our builds. Put on one zero, their energies agreed within 0.13 meV per atom in nine of ten, but about one magnetic run in fifty ended in another state."}, "notes": ["A learned potential took the relaxation's first steps, and DFT finished it. No distortion of lower symmetry was looked for, except any that an order of spins or orbitals brings, so the crystal may be unstable against one.", "The values with spin–orbit coupling rest on a further run, with no atom moved and the spins started along c. All the others leave it out.", "The hull is built from a list of measured and predicted phases of these elements, in the same method. Most of those were relaxed by a learned potential and then loosely by DFT, which in a few left the potential's cell as it was.", "In our tests the cohesive energies of 22 transition metals missed by 0.4 eV per atom on average, and a compound carries its elements' errors in proportion.", "A label such as Ba1 counts that element's sites, in the structure's order.", "The formation energy is relative to bcc Ba, hcp Ru, fcc Ir and O₂ molecules.", "Our list of phases has no other structure of this formula, so none was compared.", "Its band edges weren't searched for again with spin–orbit coupling, so its gap with that may be too wide. Its two gaps alone don't show whether spin–orbit coupling has inverted the bands.", "With spin–orbit coupling a gap in r²SCAN is usually too narrow, unless the bands are inverted, so it needn't be nearer the real one than the gap without.", "The magnetic orders were compared without spin–orbit coupling, which is strong on Ru, and can change which is lowest.", "r²SCAN can choose the wrong magnetic order, or give one to a crystal that really has none."], "caution": "Some of these results are doubtful; see the notes after them.", "values": {"formation_energy_eV_per_atom": -2.049, "energy_above_hull_meV_per_atom": 0, "cohesive_energy_eV_per_atom": 5.41, "band_gap_eV": 0.5, "gap_is_direct": true, "least_direct_gap_eV": 0.5, "density_g_per_cm3": 7.83, "volume_Å3_per_atom": 14.9, "magnetic_order": "ferromagnetic", "kind_of_order_is_decided_in_this_method": false, "net_moment_μB_per_formula_unit": 2.0, "formation_energy_with_spin_orbit_eV_per_atom": -2.057, "band_gap_with_spin_orbit_eV": 0.27, "dimensions_of_bonding": 3, "is_polar": true, "nearest_neighbours_Å": {"Ru–O": 1.9, "Ir–O": 1.97, "Ba–O": 2.55}, "neighbours": {"Ba1 and Ba2": "10 O at 2.55 to 3.02 Å [more O from 3.59 Å]", "Ba3": "10 O at 2.62 to 2.93 Å", "Ba4": "10 O at 2.71 to 3.13 Å [1 more O at 3.48 Å]", "Ru": "6 O at 1.90 to 2.13 Å and 1 Ir at 2.57 Å [RuO₆ octahedron, uneven bonds, angles 82 to 98°]", "Ir1": "6 O at 1.97 to 2.13 Å and 1 Ir at 2.55 Å [IrO₆ octahedron, angles 83 to 96°]", "Ir2": "6 O (3 at 2.04 and 3 at 2.05 Å), 1 Ir at 2.55 Å and 1 Ru at 2.57 Å [IrO₆ octahedron, angles 81 to 98°]", "O1": "1 Ir at 1.97 Å and 4 Ba (1 at 2.55, 2 at 2.95 and 1 at 3.02 Å)", "O2, O6 and O7": "1 Ir at 2.00 to 2.04 Å, 1 Ru at 1.94 to 2.13 Å (Ir–O–Ru 76 to 175°) and 4 Ba at 2.74 to 2.99 Å", "O3 and O5": "2 Ir at 2.04 to 2.13 Å (75 to 77° apart) and 4 Ba at 2.71 to 2.93 Å", "O4": "1 Ru at 1.90 Å and 4 Ba (1 at 2.62, 2 at 2.93 and 1 at 3.13 Å)"}, "shortest_distances_of_other_pairs_Å": {"Ba–Ru": 3.44, "Ba–Ir": 3.44, "Ba–Ba": 3.79}, "lowest_mixture_of_other_formulas": [{"formula": "Ba20Ru11IrO48", "space_group": "Pm", "share_of_atoms": 0.428, "formation_energy_eV_per_atom": -2.213, "structure_is_by_analogy": true}, {"formula": "Ba6Ir5O16", "space_group": "Cmce", "share_of_atoms": 0.289, "formation_energy_eV_per_atom": -1.919, "structure_is_by_analogy": true}, {"formula": "Ba4Ir3O10", "space_group": "Cmce", "share_of_atoms": 0.273, "formation_energy_eV_per_atom": -1.971, "structure_is_from": "the Materials Project"}, {"formula": "Ir", "share_of_atoms": 0.011}], "energy_above_that_mixture_meV_per_atom": -11}, "structure": {"cell": {"a": 5.793, "b": 13.279, "c": 13.17}, "sites": [["Ba", "4a", 0, 0.0104, 0], ["Ba", "4a", 0, 0.2121, 0.2458], ["Ba", "4a", 0, 0.2849, 0.524], ["Ba", "4a", 0, 0.4918, 0.771], ["Ru", "4a", 0, 0.3749, 0.0347], ["Ir", "4a", 0, 0.1274, 0.736], ["Ir", "4a", 0, 0.2505, 0.8848], ["O", "4a", 0, 0.021, 0.229], ["O", "4a", 0, 0.2145, 0.0353], ["O", "4a", 0, 0.2879, 0.7337], ["O", "4a", 0, 0.4823, 0.5336], ["O", "8b", 0.2321, 0.1388, 0.8517], ["O", "8b", 0.2295, 0.3616, 0.9196], ["O", "8b", 0.2485, 0.1318, 0.6312]], "relaxed_in": "r²SCAN", "before_relaxation": {"source": "a guess, made by putting other elements into another crystal's structure, and relaxing or resizing it with learned potentials", "space_group": "Cmc2_1", "cell": {"a": 5.788, "b": 13.277, "c": 13.117}, "sites": [["Ba", "4a", 0, 0.0075, 0], ["Ba", "4a", 0, 0.2094, 0.244], ["Ba", "4a", 0, 0.2893, 0.522], ["Ba", "4a", 0, 0.4931, 0.7677], ["Ru", "4a", 0, 0.3702, 0.0326], ["Ir", "4a", 0, 0.1309, 0.7339], ["Ir", "4a", 0, 0.2526, 0.8868], ["O", "4a", 0, 0.0168, 0.2311], ["O", "4a", 0, 0.2094, 0.036], ["O", "4a", 0, 0.2897, 0.735], ["O", "4a", 0, 0.4839, 0.5364], ["O", "8b", 0.2293, 0.1413, 0.8499], ["O", "8b", 0.2312, 0.3628, 0.9171], ["O", "8b", 0.249, 0.135, 0.633]]}}, "notes_on_the_results": {"notes": ["Another state ties with parallel spins, which are shown by convention.", "Through its 10 O, each Ba shares faces with 5 to 6 Ba, 1 to 2 Ru and 2 to 4 Ir, edges with 2 to 4 Ba, 0 to 1 Ru and 0 to 1 Ir, and corners with 6 Ba, 0 to 2 Ru and 2 to 3 Ir. Through its 6 O, Ru shares faces with 6 Ba and 1 Ir, an edge with 1 Ba, and corners with 4 Ba and 2 Ir. Through its 6 O, Ir1 shares faces with 6 Ba and 1 Ir, an edge with 1 Ba, and corners with 4 Ba and 2 Ru. Through its 6 O, Ir2 shares faces with 6 Ba, 1 Ru and 1 Ir, and corners with 6 Ba.", "The relaxed crystal is itself among the listed phases, one built by analogy with a form of Ba₄AlIr₂O₁₀.", "The magnetic order is undecided, since the lowest states are too close to rank with confidence.", "The band gap is direct, at a point near k = (0.44, 0.67, 0). Both edges of the gap belong to the minority spin. Here k is in the reciprocal axes of the conventional cell.", "Without a U, the gap in r²SCAN of a compound with moments on an open d shell can be several times too narrow."]}, "run_times": {"relaxation_and_ground_state": ["The learned potential PET-MAD, first guess at the structure, which DFT may not use (34 atoms): 19 s on 4 vCPUs (AMD EPYC).", "r²SCAN single point, 15 runs (spin-polarised): from 30 s (34 atoms, 48 k-points, light settings) to 3.7 min (68 atoms, 54 k-points, light settings) on 16 vCPUs, summing to 18 min.", "r²SCAN single point (34 atoms, 48 k-points, light settings): 46 s on 4 vCPUs (AMD EPYC).", "r²SCAN relaxation (34 atoms, 48 k-points, spin-polarised, 8 steps): 94 s on 16 vCPUs (AMD EPYC).", "r²SCAN single point, 3 runs (spin-polarised): from 93 s (68 atoms, 40 k-points) to 4.5 min (136 atoms, 24 k-points, light settings) on 16 vCPUs (AMD EPYC), summing to 7.6 min.", "r²SCAN relaxation, 3 runs: from 40 s (34 atoms, 48 k-points, 9 steps) to 65 s (68 atoms, 24 k-points, spin-polarised, 5 steps) on 16 vCPUs (AMD EPYC), summing to 2.6 min.", "r²SCAN single point with band energies, 4 runs (34 atoms, spin-polarised): from 38 s (24 k-points, bands at 16 k-points) to 1.9 min (80 k-points, bands at 73 k-points) on 16 vCPUs (AMD EPYC), summing to 5.5 min.", "r²SCAN+SOC single point with band energies (34 atoms, 24 k-points, bands at 16 k-points): 66 s on 16 vCPUs (AMD EPYC).", "Together these used 9.7 vCPU-hours."]}}